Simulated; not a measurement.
{"formula": "La2Ir3Sn", "space_group": "R-3m", "property": "relaxed structure and formation energy", "method": {"name": "r²SCAN", "program": "our DFT code", "known_error": "On alloys and other crystals with few anions or none in our tests, it missed measured formation enthalpies by 0.05 eV per atom and volumes by 1.5% on average. Its competing phases and elements may have used any of our builds. Put on one zero, their energies agreed within 0.13 meV per atom in nine of ten, but about one magnetic run in fifty ended in another state."}, "notes": ["A learned potential took the relaxation's first steps, and DFT finished it. No distortion of lower symmetry was looked for, except any that an order of spins or orbitals brings, so the crystal may be unstable against one.", "The values with spin–orbit coupling rest on a further run, with no atom moved. All the others leave it out. In our tests on six compounds, our DFT code and VASP differed by 0.01 eV per atom on average in the coupling's effect on the formation energy.", "The hull is built from a list of measured and predicted phases of these elements, in the same method. Most of those were relaxed by a learned potential and then loosely by DFT, which in a few left the potential's cell as it was.", "In our tests the cohesive energies of 22 transition metals missed by 0.4 eV per atom on average, and a compound carries its elements' errors in proportion.", "The states at the Fermi level are averaged over about 0.1 eV.", "The formation energy is relative to double hcp La, fcc Ir and grey Sn.", "Our list of phases has no other structure of this formula, so none was compared.", "r²SCAN puts grey tin, the reference for Sn, about 0.1 eV per atom too far below white tin, the metal (against the real difference in Mehl et al., arXiv:2010.07168). So a metal's formation energy can be about 0.1 eV too high for each Sn atom, as our fit to measured intermetallics also finds, with a wide scatter. That changes its energy above the hull only where elemental Sn is a competing phase."], "structure": {"cell": {"a": 5.779, "c": 12.737}, "sites": [["La", "6c", 0, 0, 0.3753], ["Ir", "9d", 0.5, 0, 0.5], ["Sn", "3a", 0, 0, 0]], "relaxed_in": "r²SCAN", "before_relaxation": {"source": "a guess, made by putting other elements into a known structure and scaling its cell", "space_group": "R-3m", "cell": {"a": 5.876, "c": 12.787}, "sites": [["La", "6c", 0, 0, 0.3752], ["Ir", "9d", 0.5, 0, 0.5], ["Sn", "3a", 0, 0, 0]]}}, "values": {"formation_energy_eV_per_atom": -0.723, "energy_above_hull_meV_per_atom": 110, "cohesive_energy_eV_per_atom": 6.14, "band_gap_eV": 0.0, "states_at_fermi_level_per_eV_per_atom": 0.68, "unenhanced_sommerfeld_coefficient_mJ_per_K2_per_mol_of_atoms": 1.59, "density_g_per_cm3": 13.16, "volume_Å3_per_atom": 20.47, "magnetic_order": "none", "formation_energy_with_spin_orbit_eV_per_atom": -0.709, "band_gap_with_spin_orbit_eV": 0.0, "states_at_fermi_level_with_spin_orbit_per_eV_per_atom": 0.74, "dimensions_of_bonding": 3, "is_polar": false, "nearest_neighbours_Å": {"Ir–Sn": 2.7, "La–Ir": 3.14}, "neighbours": {"La": "9 Ir (3 at 3.14 and 6 at 3.30 Å), 4 La (1 at 3.18 and 3 at 3.50 Å) and 3 Sn at 3.38 Å", "Ir": "2 Sn at 2.70 Å, 4 Ir at 2.89 Å and 6 La (2 at 3.14 and 4 at 3.30 Å)", "Sn": "6 Ir at 2.70 Å and 6 La at 3.38 Å [icosahedron]"}, "lowest_mixture_of_other_formulas": [{"formula": "LaIr2", "space_group": "Fd-3m", "share_of_atoms": 0.5, "formation_energy_eV_per_atom": -0.781, "structure_is_from": "the Materials Project"}, {"formula": "LaIrSn", "space_group": "P-62m", "share_of_atoms": 0.5, "formation_energy_eV_per_atom": -0.883, "structure_is_from": "the Materials Project"}], "energy_above_that_mixture_meV_per_atom": 110}, "notes_on_the_results": {"notes": ["No lower state came from starting with parallel or opposed spins."]}, "run_times": {"relaxation_and_ground_state": ["The learned potential PET-MAD, first guess at the structure, which DFT may not use (6 atoms): 11 s on 4 vCPUs (AMD EPYC).", "Our DFT code, r²SCAN single point, 15 runs: from 7 s (6 atoms, 320 k-points, light settings) to 39 s (6 atoms, 7×7×7 k-mesh, spin-polarised, light settings) on 4 vCPUs (AMD EPYC), summing to 3.8 min.", "Our DFT code, r²SCAN single point, 3 runs (12 atoms, spin-polarised, light settings): from 16 s (160 k-points) to 16 s (200 k-points) on 16 vCPUs (AMD EPYC), summing to 48 s.", "Our DFT code, r²SCAN relaxation (6 atoms, 7×7×7 k-mesh, 5 steps): 16 s on 4 vCPUs (AMD EPYC).", "Our DFT code, r²SCAN single point with band energies (6 atoms, 432 k-points, bands at 189 k-points): 11 s on 4 vCPUs (AMD EPYC).", "Our DFT code, r²SCAN single point with density of states (6 atoms, 175 k-points, 1,400-point k-mesh for the density of states): 16 s on 4 vCPUs (AMD EPYC).", "Our DFT code, r²SCAN+SOC single point with density of states (6 atoms, 175 k-points, 1,400-point k-mesh for the density of states): 23 s on 16 vCPUs (AMD EPYC).", "Together these used 38 vCPU-minutes."]}}